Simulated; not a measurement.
{"formula": "Gd", "space_group": "P6_3/mmc", "property": "relaxed structure and ground state", "method": {"name": "r²SCAN", "program": "dft", "in_general": "The crystal is relaxed with density functional theory in a plane-wave PAW code, using r²SCAN, a meta-GGA functional, with spin. DFT starts from a learned potential's guess (PET-MAD or PET-OMat) where that lies near the starting structure, and from the starting structure too where the guess goes far. A few collinear magnetic orders are tried wherever a moment survives, and the relaxation keeps the starting symmetry unless such an order lowers it. All this is at 0 K, for perfectly ordered crystals, without zero-point energy, spin–orbit coupling, a Hubbard U or long-range dispersion forces."}, "structure": {"cell": {"a": 3.639, "c": 5.908}, "sites": [["Gd", "2c", "1/3", "2/3", 0.25]], "relaxed_in": "r²SCAN", "starting_structure": "a measured one from the Crystallography Open Database", "before_relaxation": {"space_group": "P6_3/mmc", "cell": {"a": 3.636, "c": 5.783}, "sites": [["Gd", "2c", "1/3", "2/3", 0.25]]}}, "values": {"volume_Å3_per_atom": 33.88, "density_g_per_cm3": 7.71, "formation_energy_eV_per_atom": 0.0, "cohesive_energy_eV_per_atom": 4.02, "band_gap_eV": 0.0, "magnetic_order": "ferromagnetic", "net_spin_moment_μB_per_formula_unit": 7.93, "largest_atomic_spin_moment_μB": 7.59}, "measured": ["Measured at an unlisted temperature: a = 3.636 Å and c = 5.783 Å (Spedding et al., Acta Crystallographica, 1956; COD 9010991). The relaxed volume is 2.3% larger."], "notes_on_the_results": {"notes": ["Relaxed Gd: space group P6_3/mmc, 2 atoms in the primitive cell, 33.88 Å³ per atom, 7.71 g/cm³", "Neighbours: Gd has 12 Gd (6 at 3.63 and 6 at 3.64 Å) [anticuboctahedron].", "Formation energy: 0.000 eV per atom, from ferromagnetic hcp Gd (space group P6_3/mmc).", "Magnetism: ferromagnetic, with a net moment of 7.93 μB per formula unit (μ₀M = 2.728 T). The moments within atomic spheres, whose radii are about 0.4 of each atom's shortest bond and so grow with it, are Gd 7.59 μB.", "This is the lowest state found from seven collinear starts. On the structure relaxed from parallel spins, rougher runs with fewer k-points give the states these energies in meV per Gd, by the share of Gd–Gd pairs that are opposed: parallel, 0; 1/4 at 3.63 Å, half at 5.14 Å and 1/3 at 6.30 Å, +9.1; half at 3.63 Å, 2/3 at 5.14 Å and 5/9 at 6.30 Å, +60; half at 3.63 Å, all at 5.14 Å and 2/3 at 6.30 Å, +63. With each relaxed and with the full k-points, the best other state lies 6.0 meV per Gd higher. The list leaves out further states, from +74 up.", "Band gap (r²SCAN): none, so it is a metal. The density of states at the Fermi level, averaged over about 0.1 eV, is 0.55 per eV per atom. Its spin polarisation is 22%, in favour of the majority spin."]}, "run_times": {"this_calculation": ["r²SCAN single point, 7 runs (spin-polarised): from 8 s (2 atoms, 196 k-points) to 88 s (4 atoms, 504 k-points, light settings) on 4 vCPUs (Intel Xeon), summing to 3.6 min.", "r²SCAN single point, 2 runs (spin-polarised, light settings): 14 s (4 atoms, 576 k-points) and 20 s (8 atoms, 252 k-points) on 16 vCPUs (Intel Xeon).", "r²SCAN relaxation (2 atoms, 1,764 k-points, spin-polarised, 4 steps): 42 s on 4 vCPUs (Intel Xeon).", "r²SCAN relaxation, 4 runs (spin-polarised): from 19 s (2 atoms, 3,888 k-points, 3 steps) to 71 s (4 atoms, 1,944 k-points, 6 steps) on 16 vCPUs (Intel Xeon), summing to 2.4 min.", "r²SCAN single point with band energies (2 atoms, 3,888 k-points, bands at 236 k-points, spin-polarised): 40 s on 4 vCPUs (Intel Xeon).", "Together these used 67 vCPU-minutes."]}}